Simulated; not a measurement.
{"material": "amorphous Si₈₁Li₁₂B₇ oxide", "nominal_atomic_percent": {"B": 2.51, "Li": 4.31, "O": 64.09, "Si": 29.08}, "how_its_cells_were_made": "The learned potential PET-MAD-S 1.6 cooled 6 melts of about 100 atoms (starting temperature 4300 to 4500 K) at 120 K/ps, with its pressure corrected to DFT's, to 45% of their starting temperature, and then to 300 K in a few ps. VASP, in r²SCAN+rVV10 without spin, then relaxed each glass's atoms and volume at 0 K. Springs kept the hot anions from pairing. So fast a quench leaves more disorder than a real glass has, and the composition may really crystallise or unmix.", "cell": "Number 2 of 6. One cell's values scatter about the glass's.", "atoms_in_the_cell": {"B": 3, "Li": 5, "O": 65, "Si": 29}, "structure": {"method": "A learned potential's quench, last relaxed in r²SCAN+rVV10 by our DFT code.", "cubic_cell_side_angstrom": 11.028, "positions_angstrom": {"B": [[2.7, 1.77, 9.26], [2.06, 10.87, 10.76], [8.46, 9.78, 9.91]], "Li": [[5.33, 4.89, 2.94], [0.63, 9.67, 4.66], [10.39, 8.32, 7.27], [6.72, 6.99, 3.23], [8.98, 4.77, 3.13]], "O": [[8.64, 11.02, 3.64], [2.89, 0.65, 10.01], [7.68, 8.74, 10.35], [5.49, 10.99, 8.22], [6.09, 6.73, 10.88], [0.37, 8.05, 3.49], [1.87, 5.58, 5.89], [5.41, 5.47, 8.77], [5.04, 6.65, 2.49], [3.81, 4.09, 4.5], [5.22, 9.1, 0.36], [10.9, 7.81, 9.18], [3.9, 1.77, 5.8], [7.96, 10.77, 9.11], [2.88, 1.12, 3.44], [6.12, 0.44, 10.8], [9.76, 9.87, 10.25], [10.19, 6.27, 7.41], [7.15, 5.14, 3.79], [6.69, 9.0, 4.15], [1.26, 3.82, 4.02], [0.17, 8.36, 0.83], [4.28, 4.77, 0.15], [10.78, 2.42, 10.4], [9.75, 6.28, 4.69], [1.32, 9.92, 10.15], [6.77, 4.27, 10.62], [10.02, 8.81, 5.54], [0.82, 10.61, 7.3], [10.04, 1.23, 1.69], [4.93, 10.85, 4.5], [8.21, 4.84, 6.26], [3.43, 2.48, 1.29], [4.63, 0.17, 1.83], [2.09, 0.08, 1.09], [4.05, 8.37, 4.15], [6.12, 3.32, 5.43], [6.74, 2.14, 9.02], [4.17, 4.09, 7.05], [1.7, 4.27, 0.51], [1.68, 6.3, 8.45], [3.32, 9.65, 7.96], [0.93, 1.83, 5.77], [8.29, 2.36, 0.21], [10.48, 1.81, 7.92], [10.56, 4.06, 5.88], [5.35, 9.07, 6.37], [10.75, 5.71, 10.45], [2.68, 6.11, 3.53], [8.81, 8.33, 3.14], [1.65, 8.2, 6.57], [5.9, 5.83, 6.09], [10.02, 2.31, 4.01], [2.1, 1.75, 8.05], [0.29, 11.0, 3.63], [3.14, 2.98, 9.71], [2.59, 10.46, 5.52], [3.82, 6.79, 7.13], [7.09, 10.09, 1.85], [2.55, 7.95, 1.94], [8.85, 3.63, 9.03], [0.25, 4.32, 8.53], [10.17, 3.94, 1.36], [5.51, 8.41, 8.88], [0.47, 6.07, 1.92]], "Si": [[2.37, 4.9, 4.5], [9.96, 7.89, 4.28], [4.84, 5.56, 7.29], [10.38, 3.08, 8.94], [2.22, 6.71, 7.0], [7.86, 9.68, 3.22], [9.84, 2.44, 0.69], [4.52, 3.25, 5.72], [5.57, 5.3, 10.35], [6.13, 8.24, 10.36], [6.57, 0.56, 9.26], [2.12, 9.72, 6.9], [3.22, 0.97, 1.87], [5.77, 10.48, 1.0], [0.95, 7.63, 2.03], [10.06, 0.79, 3.27], [0.04, 8.91, 10.36], [0.8, 1.23, 7.26], [0.18, 2.96, 4.9], [4.93, 9.52, 7.86], [9.72, 5.4, 6.11], [3.52, 0.56, 4.8], [5.22, 9.29, 4.79], [0.11, 6.02, 8.85], [0.28, 4.99, 0.75], [7.64, 3.11, 9.95], [3.13, 3.62, 0.16], [3.67, 7.28, 2.96], [6.9, 4.77, 5.33]]}}, "density": {"method": "The volume that VASP's r²SCAN+rVV10 gave after the learned potential's quench.", "known_error": "It was 4% from the measured density (root mean square) in 45 oxide glasses and dense films.", "g_per_cm3": 2.38}, "thermal_conductivity": {"method": "Calculated by the harmonic theory of Allen and Feldman, in r²SCAN+rVV10 without spin, by our plane-wave PAW DFT code. That relaxed the cell's atoms again at its volume, to 0.003 eV/Å, and found its force constants by perturbation theory, at 500 eV and Γ. They were interpolated to 4×4×4 wavevectors, with the long-ranged forces of the Born charges. A mode's diffusivity sums its couplings to the others by the heat flux, and we gave that sum's delta function a Gaussian's standard deviation of 1.5 meV, which is four spacings of the lower half of the modes. The modes have Bose–Einstein statistics, and the structure is frozen at every temperature. Anharmonicity, the long free paths of sound waves, any electrons' heat and a film's interfaces are left out.", "known_error": "It usually reads low, and it failed its check on films. For about 55 bulk oxide glasses at room temperature, it gave a median 0.8 of the measured value, and 0.65 to 1.1 for eight in ten. About a quarter of those were measured as diffusivities, which we multiplied by our own heat capacities. For 19 oxide and nitride films the median was 0.8 too, but that range was 0.5 to 1.6, and it predicted the changes between one laboratory's films no better than assuming none. In–Zn and In–Ga–Zn oxides read 0.45 to 0.75, and no oxide of Hf or Zr could be checked. Other temperatures are nearly unchecked, and the cold values can be much lower still, as Si₃N₄'s was at 100 K.", "at_300_k_w_per_m_k": 0.983, "along_x_y_and_z_at_300_k_w_per_m_k": [1.0, 1.03, 0.913], "by_temperature_w_per_m_k": {"100 K": 0.481, "150 K": 0.674, "200 K": 0.81, "250 K": 0.909, "300 K": 0.983, "400 K": 1.09, "500 K": 1.15, "600 K": 1.19}}, "dielectric_response": {"method": "Perturbation theory in r²SCAN+rVV10 by our DFT code, on a shifted 2×2×2 mesh, with the ions' part from the harmonic modes at Γ. One soft mode can dominate that part in a cell.", "known_error": "These weren't themselves checked against measurements. In 356 oxide cells both constants were a median 2% above those of a method in VASP, whose static constant erred by about 25% against measured oxides. That one was 1.6 to 1.8 times too high for five of nine films with much La or Zr, and only 0.4 to 0.6 of the four highest measured constants, those of Nb₂O₅, SrTa₂O₆, LaLuO₃ and a bismuth borate.", "electronic_dielectric_constant": 2.29, "static_dielectric_constant": 5.08, "mean_born_charges_e": {"B": 2.24, "Li": 1.07, "O": -1.63, "Si": 3.23}}, "run_times": ["r²SCAN+rVV10 relaxation, perturbation theory with a field and Allen–Feldman sums in our DFT code (102 atoms): 463 s on 16 vCPUs (AMD EPYC)."]}